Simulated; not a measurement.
{"formula": "Na2CePmS4", "space_group": "P2/m", "property": "relaxed structure and formation energy", "method": {"name": "r²SCAN", "program": "our DFT code", "known_error": "On compounds of trivalent lanthanides with 4f in the core in our tests, it missed measured volumes by 1.5% and five formation enthalpies by 0.1 eV per atom on average. Its competing phases and elements may have used any of our builds. Put on one zero, their energies agreed within 0.13 meV per atom in nine of ten, but about one magnetic run in fifty ended in another state."}, "notes": ["A learned potential took the relaxation's first steps, and DFT finished it. No distortion of lower symmetry was looked for, except any that an order of spins or orbitals brings, so the crystal may be unstable against one.", "The hull is built from a list of measured and predicted phases of these elements, in the same method. Most of those were relaxed by a learned potential and then loosely by DFT, which in a few left the potential's cell as it was.", "The density takes Pm's mass number as 145.", "A label such as Na1 counts that element's sites, in the structure's order.", "The formation energy is relative to bcc Na, fcc Ce, double hcp Pm and orthorhombic S₈.", "Our list of phases has no other structure of this formula, so none was compared.", "Pm is calculated as trivalent, with its 4f electrons held in the core, so their moment and levels are left out. Its PAW file is pslibrary's, regenerated with an added f projector that was set by agreement with VASP.", "Holding 4f in the core leaves false steps in formation energy from one lanthanide to the next. The energy above the hull mostly cancels these steps. r²SCAN leaves the 4f electron of trivalent Ce at the Fermi level, which can make an insulator a metal. A partly filled 4f shell has several states in r²SCAN, and a calculation can end in one that is up to 0.1 eV per atom above the lowest. A frozen 4f shell overstates the lanthanides' contraction. In our r²SCAN tests against measured cells, insulators' volumes were typically 2% too large with Pr or Nd and 1 to 2% too small with Dy to Tm, against 0.5% too large with Y, La or Lu.", "Promethium has no stable isotope, so this crystal is radioactive.", "Beside the open 4f shell of trivalent Ce, Eu or Yb, the gap in r²SCAN usually opens at the 4f levels, and was 4 to 8 times too narrow in our tests on five oxides.", "r²SCAN can choose the wrong magnetic order, or give one to a crystal that really has none.", "The moment on Ce is the spin alone, without the orbital moment, which opposes the spin and is usually larger."], "caution": "Some of these results are doubtful; see the notes after them.", "structure": {"cell": {"a": 7.044, "b": 4.129, "c": 7.154, "beta": 109.76}, "sites": [["Na", "1a", 0, 0, 0], ["Na", "1f", 0, 0.5, 0.5], ["Ce", "1e", 0.5, 0.5, 0], ["Pm", "1g", 0.5, 0, 0.5], ["S", "2m", 0.265, 0, 0.7522], ["S", "2n", 0.2659, 0.5, 0.2579]], "relaxed_in": "r²SCAN", "before_relaxation": {"source": "a calculated one from the Alexandria database", "space_group": "P2/m", "cell": {"a": 7.08, "b": 4.123, "c": 7.135, "beta": 109.6}, "sites": [["Na", "1a", 0, 0, 0], ["Na", "1f", 0, 0.5, 0.5], ["Ce", "1e", 0.5, 0.5, 0], ["Pm", "1g", 0.5, 0, 0.5], ["S", "2m", 0.2676, 0, 0.7551], ["S", "2n", 0.2676, 0.5, 0.257]]}}, "values": {"formation_energy_eV_per_atom": -2.095, "energy_above_hull_meV_per_atom": 0, "band_gap_eV": 0.7, "gap_is_direct": true, "least_direct_gap_eV": 0.7, "density_g_per_cm3": 3.89, "volume_Å3_per_atom": 24.48, "magnetic_order_without_the_4f_moments_of_Pm": "ferromagnetic", "kind_of_order_is_decided_in_this_method": false, "net_moment_without_the_4f_moments_of_Pm_μB_per_formula_unit": 1.0, "dimensions_of_bonding": 3, "is_polar": false, "nearest_neighbours_Å": {"Pm–S": 2.83, "Ce–S": 2.86, "Na–S": 2.95}, "neighbours": {"Na1": "6 S (4 at 2.97 and 2 at 2.98 Å) [NaS₆ octahedron]", "Na2": "6 S at 2.95 Å [NaS₆ octahedron]", "Ce": "6 S at 2.86 Å [CeS₆ octahedron, angles 87 to 93°]", "Pm": "6 S (2 at 2.83 and 4 at 2.84 Å) [PmS₆ octahedron, angles 87 to 93°]", "S1": "1 Pm at 2.83 Å, 2 Ce at 2.86 Å and 3 Na (2 at 2.95 and 1 at 2.98 Å)", "S2": "2 Pm at 2.84 Å, 1 Ce at 2.86 Å and 3 Na (1 at 2.95 and 2 at 2.97 Å)"}, "lowest_mixture_of_other_formulas": [{"formula": "NaCeS2", "space_group": "R-3m", "share_of_atoms": 0.5, "formation_energy_eV_per_atom": -2.094, "structure_is_from": "the Materials Project"}, {"formula": "NaPmS2", "space_group": "R-3m", "share_of_atoms": 0.5, "formation_energy_eV_per_atom": -2.096, "structure_is_by_analogy": true}], "energy_above_that_mixture_meV_per_atom": 0}, "notes_on_the_results": {"notes": ["Through its 6 S, Na1 shares edges with 6 Na, 4 Ce and 2 Pm, and corners with 6 Pm. Through its 6 S, Na2 shares edges with 6 Na, 2 Ce and 4 Pm, and corners with 6 Ce. Through its 6 S, Ce shares edges with 6 Na, 2 Ce and 4 Pm, and corners with 6 Na. Through its 6 S, Pm shares edges with 6 Na, 4 Ce and 2 Pm, and corners with 6 Na.", "The magnetic order is undecided, since the lowest states are too close to rank with confidence.", "The gap depends on the order: in r²SCAN and on the same k-points, another state, with opposed spins and no net moment, has a gap that is 0.08 eV wider.", "The band gap is direct, at the zone-boundary point k = (0.5, 0.5, −0.5). Both edges of the gap belong to the majority spin. The valence bands are as high at the zone-boundary point k = (0, 0.5, 0.5), to within 0.01 eV. Here k is in the reciprocal axes of the conventional cell."]}, "run_times": {"relaxation_and_ground_state": ["The learned potential PET-OMat, first guess at the structure, which DFT may not use (8 atoms): 9 s on 4 vCPUs (Intel Xeon).", "Our DFT code, r²SCAN single point, 6 runs: from 11 s (8 atoms, 54 k-points, light settings) to 37 s (16 atoms, 36 k-points, spin-polarised, light settings) on 4 vCPUs (Intel Xeon), summing to 2.8 min.", "Our DFT code, r²SCAN single point (16 atoms, 120 k-points, spin-polarised): 13 s on 16 vCPUs (AMD EPYC).", "Our DFT code, r²SCAN relaxation (8 atoms, 96 k-points, spin-polarised, 5 steps): 62 s on 16 vCPUs (Intel Xeon).", "Our DFT code, r²SCAN single point, 3 runs (8 atoms, spin-polarised): from 24 s (240 k-points) to 40 s (210 k-points) on 16 vCPUs (Intel Xeon), summing to 1.7 min.", "Our DFT code, r²SCAN single point, 10 runs (spin-polarised, light settings): from 35 s (8 atoms, 54 k-points) to 54 s (8 atoms, 72 k-points) on 4 vCPUs (Intel Xeon), summing to 7.2 min.", "Our DFT code, r²SCAN single point with band energies, 2 runs (8 atoms, 240 k-points, spin-polarised): 18 s (bands at 47 k-points) and 20 s (bands at 212 k-points) on 16 vCPUs (AMD EPYC).", "Together these used 97 vCPU-minutes."]}}